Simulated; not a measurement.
{"formula": "VRhPt", "space_group": "Amm2", "property": "relaxed structure and formation energy", "method": {"name": "r²SCAN", "program": "dft", "known_error": "On alloys and other crystals with few anions or none in our tests, it missed measured formation enthalpies by 0.05 eV per atom and volumes by 1.5% on average. Its competing phases and elements may have used any of our builds. Put on one zero, their energies agreed within 0.13 meV per atom in nine of ten, but about one magnetic run in fifty ended in another state."}, "notes": ["A learned potential took the relaxation's first steps, and DFT finished it. No distortion of lower symmetry was looked for, except any that an order of spins or orbitals brings, so the crystal may be unstable against one.", "The values with spin–orbit coupling rest on a further run, with no atom moved. All the others leave it out.", "The hull is built from a list of measured and predicted phases of these elements, in the same method. Most of those were relaxed by a learned potential and then loosely by DFT, which in a few left the potential's cell as it was.", "In our tests the cohesive energies of 22 transition metals missed by 0.4 eV per atom on average, and a compound carries its elements' errors in proportion.", "The states at the Fermi level are averaged over about 0.1 eV.", "A label such as Rh1 counts that element's sites, in the structure's order.", "The formation energy is relative to bcc V, fcc Rh and fcc Pt.", "Our list of phases has no other structure of this formula, so none was compared."], "values": {"formation_energy_eV_per_atom": -0.509, "energy_above_hull_meV_per_atom": 37, "cohesive_energy_eV_per_atom": 5.77, "band_gap_eV": 0.0, "states_at_fermi_level_per_eV_per_atom": 0.78, "unenhanced_sommerfeld_coefficient_mJ_per_K2_per_mol_of_atoms": 1.83, "density_g_per_cm3": 13.76, "volume_Å3_per_atom": 14.03, "magnetic_order": "none", "formation_energy_with_spin_orbit_eV_per_atom": -0.502, "band_gap_with_spin_orbit_eV": 0.0, "states_at_fermi_level_with_spin_orbit_per_eV_per_atom": 0.8, "dimensions_of_bonding": 3, "is_polar": true, "nearest_neighbours_Å": {"V–Rh": 2.42, "V–Pt": 2.64}, "neighbours": {"V": "3 Rh (1 at 2.42 and 2 at 2.57 Å), 6 Pt (2 at 2.64, 2 at 2.69 and 2 at 2.76 Å) and 2 V at 2.71 Å", "Rh1": "2 V at 2.42 Å, 6 Rh (2 at 2.60, 2 at 2.71 and 2 at 2.73 Å) and 4 Pt at 2.99 Å [anticuboctahedron]", "Rh2": "4 V at 2.57 Å, 6 Rh (2 at 2.60, 2 at 2.71 and 2 at 2.73 Å) and 2 Pt at 2.89 Å [anticuboctahedron]", "Pt": "6 V (2 at 2.64, 2 at 2.69 and 2 at 2.76 Å), 4 Pt (2 at 2.71 and 2 at 2.85 Å) and 3 Rh (1 at 2.89 and 2 at 2.99 Å)"}, "lowest_mixture_of_other_formulas": [{"formula": "V2Rh5Pt", "space_group": "Amm2", "share_of_atoms": 0.533, "formation_energy_eV_per_atom": -0.453, "structure_is_from": "OQMD"}, {"formula": "VPt", "space_group": "Pmma", "share_of_atoms": 0.267, "formation_energy_eV_per_atom": -0.678, "structure_is_from": "the Materials Project"}, {"formula": "VPt2", "space_group": "Immm", "share_of_atoms": 0.2, "formation_energy_eV_per_atom": -0.615, "structure_is_from": "the Materials Project"}], "energy_above_that_mixture_meV_per_atom": 37}, "structure": {"cell": {"a": 2.711, "b": 13.534, "c": 4.59}, "sites": [["V", "4d", 0, 0.1453, 0], ["Rh", "2a", 0, 0, 0.3075], ["Rh", "2b", 0.5, 0, 0.7908], ["Pt", "4e", 0.5, 0.1874, 0.4899]], "relaxed_in": "r²SCAN", "before_relaxation": {"source": "a calculated one from the Alexandria database", "space_group": "Amm2", "cell": {"a": 2.745, "b": 13.581, "c": 4.63}, "sites": [["V", "4d", 0, 0.146, 0], ["Rh", "2a", 0, 0, 0.3114], ["Rh", "2b", 0.5, 0, 0.7947], ["Pt", "4e", 0.5, 0.1868, 0.4892]]}}, "notes_on_the_results": {"notes": ["No lower state came from starting with parallel or opposed spins. The first, coarse run had moments, which died in the relaxation."]}, "run_times": {"relaxation_and_ground_state": ["The learned potential PET-OMat, first guess at the structure, which DFT may not use (6 atoms): 8 s on 4 vCPUs (AMD EPYC).", "r²SCAN single point, 11 runs: from 9 s (6 atoms, 112 k-points, spin-polarised) to 1.8 min (12 atoms, 240 k-points, spin-polarised, light settings) on 4 vCPUs (Intel Xeon), summing to 9.9 min.", "r²SCAN relaxation, 3 runs (6 atoms): from 17 s (1,080 k-points, 4 steps) to 42 s (432 k-points, spin-polarised, 8 steps) on 16 vCPUs (Intel Xeon), summing to 81 s.", "r²SCAN single point with band energies (6 atoms, 480 k-points, bands at 416 k-points): 13 s on 16 vCPUs (Intel Xeon).", "r²SCAN single point with density of states (6 atoms, 256 k-points, 2,048-point k-mesh for the density of states): 36 s on 4 vCPUs (Intel Xeon).", "r²SCAN+SOC single point with density of states (6 atoms, 256 k-points, 2,048-point k-mesh for the density of states): 32 s on 16 vCPUs (Intel Xeon).", "Together these used 76 vCPU-minutes."]}}